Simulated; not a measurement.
{"formula": "CsNa2Gd2(BO3)(PO4)2", "space_group": "Cmcm", "property": "relaxed structure and formation energy", "method": {"name": "r²SCAN", "program": "dft", "known_error": "On oxides and halides in our tests, it missed measured formation enthalpies by 0.07 eV per atom and volumes by 1% on average. Its competing phases and elements may have used any of our builds. Put on one zero, their energies agreed within 0.13 meV per atom in nine of ten, but about one magnetic run in fifty ended in another state."}, "notes": ["A learned potential took the relaxation's first steps, and DFT finished it. No distortion of lower symmetry was looked for, except any that an order of spins or orbitals brings, so the crystal may be unstable against one.", "The hull is built from a list of measured and predicted phases of these elements, in the same method. Most of those were relaxed by a learned potential and then loosely by DFT, which in a few left the potential's cell as it was.", "A label such as O1 counts that element's sites, in the structure's order.", "Our list of phases has no other structure of this formula, so none was compared.", "The gap in r²SCAN is typically 20 to 30% too narrow, by our tests.", "r²SCAN can choose the wrong magnetic order, or give one to a crystal that really has none."], "values": {"formation_energy_eV_per_atom": -2.915, "energy_above_hull_meV_per_atom": 0, "cohesive_energy_eV_per_atom": 5.81, "band_gap_eV": 5.07, "gap_is_direct": true, "least_direct_gap_eV": 5.07, "density_g_per_cm3": 4.33, "volume_Å3_per_atom": 14.99, "magnetic_order": "antiferromagnetic", "kind_of_order_is_decided_in_this_method": true, "net_moment_μB_per_formula_unit": 0.0, "dimensions_of_bonding": 3, "is_polar": false, "nearest_neighbours_Å": {"B–O": 1.37, "P–O": 1.54, "Gd–O": 2.28, "Na–O": 2.34, "Cs–O": 3.31}, "neighbours": {"Cs": "14 O at 3.31 to 3.81 Å [2 more O at 4.01 Å]", "Na": "7 O at 2.34 to 2.80 Å", "Gd": "7 O at 2.28 to 2.53 Å [GdO₇ pentagonal bipyramid]", "B": "3 O (2 at 1.37 and 1 at 1.39 Å)", "P": "4 O (3 at 1.54 and 1 at 1.55 Å)", "O1": "1 B at 1.39 Å, 2 Gd at 2.37 Å and 2 Na at 2.60 Å", "O2": "1 P at 1.54 Å, 2 Na at 2.34 Å, 1 Gd at 2.53 Å and 1 Cs at 3.49 Å", "O3": "1 P at 1.55 Å, 1 Gd at 2.34 Å and 2 Na at 2.35 Å", "O4": "1 B at 1.37 Å, 2 Gd at 2.28 and 2.43 Å and 2 Cs at 3.72 Å", "O5": "1 P at 1.54 Å, 1 Gd at 2.28 Å, 1 Na at 2.80 Å and 2 Cs at 3.31 and 3.81 Å"}, "shortest_distances_of_other_pairs_Å": {"Gd–B": 2.82, "Na–P": 3.13, "Na–Na": 3.39, "Na–Gd": 3.44, "Cs–B": 3.56, "Gd–Gd": 3.67, "Cs–P": 3.88}, "lowest_mixture_of_other_formulas": [{"formula": "Na3Gd(PO4)2", "space_group": "P-1", "share_of_atoms": 0.491, "formation_energy_eV_per_atom": -2.761, "structure_is_by_analogy": true}, {"formula": "GdBO3", "space_group": "C2/c", "share_of_atoms": 0.263, "formation_energy_eV_per_atom": -3.31, "structure_is_from": "the Materials Project"}, {"formula": "Cs3Gd(PO4)2", "space_group": "P2_1", "share_of_atoms": 0.246, "formation_energy_eV_per_atom": -2.762, "structure_is_from": "the Materials Project"}], "energy_above_that_mixture_meV_per_atom": -9}, "structure": {"cell": {"a": 7.033, "b": 15.176, "c": 10.674}, "sites": [["Cs", "4c", 0, 0.0169, 0.25], ["Na", "8g", 0.241, 0.2599, 0.25], ["Gd", "8f", 0, 0.3808, 0.0281], ["B", "4c", 0, 0.4814, 0.25], ["P", "8f", 0, 0.1837, 0.525], ["O", "4c", 0, 0.3896, 0.25], ["O", "8f", 0, 0.224, 0.1076], ["O", "8f", 0, 0.2638, 0.6153], ["O", "8f", 0, 0.4777, 0.6354], ["O", "16h", 0.1774, 0.1271, 0.5491]], "relaxed_in": "r²SCAN", "before_relaxation": {"source": "a calculated one from the Open Quantum Materials Database", "space_group": "Cmcm", "cell": {"a": 7.002, "b": 14.914, "c": 10.646}, "sites": [["Cs", "4c", 0, 0.0171, 0.25], ["Na", "8g", 0.2426, 0.2566, 0.25], ["Gd", "8f", 0, 0.3798, 0.029], ["B", "4c", 0, 0.4829, 0.25], ["P", "8f", 0, 0.1809, 0.525], ["O", "4c", 0, 0.3892, 0.25], ["O", "8f", 0, 0.2222, 0.109], ["O", "8f", 0, 0.2634, 0.6155], ["O", "8f", 0, 0.4753, 0.635], ["O", "16h", 0.1784, 0.1228, 0.5493]]}}, "notes_on_the_results": {"notes": ["Through its 7 O, Na shares faces with 1 Na and 2 Gd, edges with 1 Na and 2 P, and corners with 2 Gd, 1 B and 2 P. Through its 7 O, Gd shares faces with 2 Na, edges with 1 Gd, 1 B and 1 P, and corners with 2 Na, 1 Gd, 1 B and 2 P. Through its 3 O, B shares edges with 2 Gd, and corners with 2 Na and 2 Gd. Through its 4 O, P shares edges with 2 Na and 1 Gd, and corners with 2 Na and 2 Gd. That count leaves out Cs.", "The formation energy is relative to bcc Cs, bcc Na, ferromagnetic hcp Gd, α-rhombohedral B, black P (measured enthalpies usually start from red P or else from white P, which lies higher) and O₂ molecules.", "The band gap is direct, at a point near k = (0.38, 0, 0). The conduction bands are as low at the zone-boundary point k = (0.5, 0.5, 0), to within 0.01 eV. Here k is in the reciprocal axes of the conventional cell."]}, "run_times": {"relaxation_and_ground_state": ["The learned potential PET-OMat, first guess at the structure, which DFT may not use (38 atoms): 14 s on 4 vCPUs (AMD EPYC).", "r²SCAN single point, 18 runs (spin-polarised): from 12 s (38 atoms, 18 k-points, light settings) to 71 s (38 atoms, 72 k-points) on 16 vCPUs, summing to 8.4 min.", "r²SCAN single point (38 atoms, 16 k-points, spin-polarised, light settings): 39 s on 4 vCPUs (Intel Xeon).", "r²SCAN relaxation (38 atoms, 24 k-points, spin-polarised, 6 steps): 46 s on 16 vCPUs (Intel Xeon).", "r²SCAN single point with band energies, 2 runs (38 atoms, 72 k-points, spin-polarised): 2.5 min (bands at 25 k-points) and 2.6 min (bands at 39 k-points) on 16 vCPUs (Intel Xeon).", "Together these used 3.9 vCPU-hours."]}}